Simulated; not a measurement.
{"formula": "Sr2Rh3Zn", "space_group": "R-3m", "property": "relaxed structure and formation energy", "method": {"name": "r²SCAN", "program": "dft", "known_error": "On alloys and other crystals with few anions or none in our tests, it missed measured formation enthalpies by 0.05 eV per atom and volumes by 1.5% on average. Its competing phases and elements may have used one too. Put on one zero, their energies agreed within 0.13 meV per atom in nine of ten, but about one magnetic run in fifty ended in another state."}, "notes": ["A learned potential took the relaxation's first steps, and DFT finished it. No distortion of lower symmetry was looked for, except any that an order of spins or orbitals brings, so the crystal may be unstable against one.", "The hull is built from a list of measured and predicted phases of these elements, in the same method. Most of those were relaxed by a learned potential and then loosely by DFT, which in a few left the potential's cell as it was.", "In our tests the cohesive energies of 22 transition metals missed by 0.4 eV per atom on average, and a compound carries its elements' errors in proportion.", "The states at the Fermi level are averaged over about 0.1 eV.", "The formation energy is relative to fcc Sr (ferromagnetic in r²SCAN, unlike the real metal; the moments lower it by about 8 meV per atom), fcc Rh and hcp Zn.", "Our list of phases has no other structure of this formula, so none was compared."], "structure": {"cell": {"a": 5.583, "c": 12.713}, "sites": [["Sr", "6c", 0, 0, 0.3749], ["Rh", "9d", 0.5, 0, 0.5], ["Zn", "3a", 0, 0, 0]], "relaxed_in": "r²SCAN", "before_relaxation": {"source": "a calculated one from the Alexandria database", "space_group": "R-3m", "cell": {"a": 5.62, "c": 12.93}, "sites": [["Sr", "6c", 0, 0, 0.3753], ["Rh", "9d", 0.5, 0, 0.5], ["Zn", "3a", 0, 0, 0]]}}, "values": {"formation_energy_eV_per_atom": -0.357, "energy_above_hull_meV_per_atom": 0, "cohesive_energy_eV_per_atom": 3.92, "band_gap_eV": 0.0, "states_at_fermi_level_per_eV_per_atom": 0.53, "unenhanced_sommerfeld_coefficient_mJ_per_K2_per_mol_of_atoms": 1.25, "density_g_per_cm3": 7.97, "volume_Å3_per_atom": 19.07, "magnetic_order": "none", "dimensions_of_bonding": 3, "is_polar": false, "nearest_neighbours_Å": {"Rh–Zn": 2.66, "Sr–Rh": 3.1}, "neighbours": {"Sr": "9 Rh (3 at 3.10 and 6 at 3.21 Å), 4 Sr (1 at 3.18 and 3 at 3.39 Å) and 3 Zn at 3.27 Å", "Rh": "2 Zn at 2.66 Å, 4 Rh at 2.79 Å and 6 Sr (2 at 3.10 and 4 at 3.21 Å) [icosahedron]", "Zn": "6 Rh at 2.66 Å and 6 Sr at 3.27 Å [icosahedron]"}, "lowest_mixture_of_other_formulas": [{"formula": "Sr3Rh7Zn2", "space_group": "R-3m", "share_of_atoms": 0.444, "formation_energy_eV_per_atom": -0.355, "structure_is_from": "Alexandria"}, {"formula": "Sr3Rh3Zn", "space_group": "Cmcm", "share_of_atoms": 0.389, "formation_energy_eV_per_atom": -0.348, "structure_is_from": "Alexandria"}, {"formula": "Sr3Rh4Zn2", "space_group": "C2/m", "share_of_atoms": 0.167, "formation_energy_eV_per_atom": -0.377, "structure_is_by_analogy": true}], "energy_above_that_mixture_meV_per_atom": -1}, "notes_on_the_results": {"notes": ["The relaxed crystal is itself among the listed phases, one from Alexandria.", "No lower state came from starting with parallel or opposed spins."]}, "run_times": {"relaxation_and_ground_state": ["The learned potential PET-MAD, first guess at the structure, which DFT may not use (6 atoms): 14 s on 4 vCPUs (AMD EPYC).", "r²SCAN single point, 10 runs: from 5 s (6 atoms, 7×7×7 k-mesh, light settings) to 21 s (6 atoms, 7×7×7 k-mesh, spin-polarised, light settings) on 4 vCPUs (AMD EPYC), summing to 1.9 min.", "r²SCAN single point, 3 runs (12 atoms, spin-polarised, light settings): from 12 s to 17 s (both of those: 200 k-points) on 16 vCPUs (AMD EPYC), summing to 45 s.", "r²SCAN relaxation (6 atoms, 7×7×7 k-mesh, 5 steps): 12 s on 4 vCPUs (AMD EPYC).", "r²SCAN single point with band energies (6 atoms, 432 k-points, bands at 247 k-points): 20 s on 4 vCPUs (AMD EPYC).", "Together these used 23 vCPU-minutes."]}}